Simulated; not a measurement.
{"material": "amorphous SiO₂/largely crystalline HfO₂ with an oxide layer of Sm, at 10.9×10¹⁴ cations/cm²", "family": "thinner and thicker dipole layers between amorphous silica and largely crystalline hafnia", "design": {"dopant": "Sm", "codopant": null, "share": 50, "cations": 12}, "added_cations_1e14_per_cm2": {"Sm": 10.88}, "method": "Learned potentials made this structure. NEP89 quenched the two films, and PET-MAD relaxed them, and then, with every mass set to 25 u, melted the middle of the stack at 5000 K, held it at 3200 K for 4.5 ps, cooled it to 1400 K in 9 ps and then to 100 K, and relaxed it. r²SCAN in our DFT code at 500 eV (PAW, Γ point, dipole correction) then relaxed it for up to 12 steps, towards 0.12 eV/Å. Atoms tagged 0 stayed where the potentials put them, and those tagged 2 moved as one body. The undoped stacks' and crystalline oxides' values were calculated beforehand in our DFT code, with the same PAW files. A threshold shift is the vacuum step of a blank, which is the same stack with a layer of HfO₂, less this stack's. The learned potential is poor for open 4f shells, so it melted Y in place of Sm, and only the DFT relaxation tells the two apart. There Sm is trivalent, with its 4f electrons held in the core, so their levels are left out of the gap. The blank's layer has as many cations as this one. What HSE06 adds to the blank is taken from a blank with eight. No cell was tested for whether bonds still join the silica to the hafnia.", "check_against_measurements": "At this dose the method failed its check. With La, Al and Y, mean shifts from the blank were 0.37 V off, where predicting no shift gives 0.29, though the three came out in the measured order. From the stack with no layer, which wasn't the check's zero, they were 0.20 V off. The measured values were interpolated or scaled from other doses, and the other elements and quantities are unchecked at this one. No measured shift was compared for Sm.", "limits": "There is no silicon channel, gate metal or fixed charge, and the layer was put at the interface by hand. The potentials have no explicit long-range electrostatics. PET-MAD's energies favour large dipoles more than r²SCAN's do, so it probably exaggerates differences between layers. The slab's free faces can set its gap. The melt's height is fixed by an assumed volume for each oxide, which the added thickness mostly repeats.", "note": "This is one small glass. Its step scatters from glass to glass by 0.6 to 1.2 V, depending on the layer, so only the mean of many is a prediction. A state's shares are as our DFT code divides it among the atoms, and another division would give other shares.", "caution": "Some of these results are doubtful; see the notes after them.", "zero_of_the_shifts": "The blank only adds HfO₂ to HfO₂, which should shift nothing, yet its vacuum step lies 0.41 ± 0.05 V from that of the stack with no layer, for an unknown cause. So the zero of these shifts is unsure by about that much, and those from the blank were mostly more negative than the measured ones.", "threshold_shift_of_all_cells_V": {"mean": -0.687, "standard_error": 0.083, "cells": 125, "mean_from_the_stack_with_no_layer": -0.275}, "r2SCAN": {"vacuum_step_hafnia_less_silica_eV": -1.793, "slab_gap_eV": 4.148, "highest_filled_state_shares": {"O": 0.93, "Si": 0.0, "Hf": 0.03, "Sm": 0.04}, "lowest_empty_state_shares": {"O": 0.39, "Si": 0.0, "Hf": 0.3, "Sm": 0.31}, "threshold_shift_V": 0.696, "largest_force_left_eV_per_angstrom": 1.963, "dopants": {"Sm": {"effective_coordination_number": 5.42, "oxygen_bond_angstrom": 2.317, "share_of_its_oxygens_on_Si": 0.49, "share_of_its_oxygens_on_Hf": 0.53}}, "Si_O_Si_bridges": 37, "oxygens_on_one_Si": 22, "O_O_bonds": 0}, "structure_from_the_learned_potentials": {"cell_angstrom": [10.5, 10.5, 31.0], "elements": "O O Si O Si Si Si O O O O Si O O O O O O O Si O Si O Si O Si Si O O Si O Si O O O O O Si O O Si O Si Si O O Si O O O O Si Si O O O Si O Si O O O O O O O O Si O Si Si O O O O O Hf O O Hf Hf Hf O O Hf O O O O O Hf O O Hf Hf Hf Hf O O O O O Hf O Hf O O O Hf O O O O O O O Hf Hf Hf Hf Hf O Hf Hf O O O O O O Hf O O Hf O O O Hf O O Hf O O O O Sm O O O O O O O Sm Sm O O O Sm O O O Sm Sm Sm O Sm O Sm O Sm Sm Sm O", "tags": "101011100100100101101010100100100100001110111010000001001110011101100010112121111111211222211212121111211221211222221111112121111111211112211111111111111111111111111111111111", "positions_angstrom": [[3.738, 1.455, 10.049], [4.858, 1.587, 7.588], [4.986, 6.892, 9.463], [4.294, 5.002, 6.666], [2.502, 6.677, 16.184], [4.138, 2.126, 11.534], [1.162, 1.25, 15.835], [9.667, 4.363, 6.071], [8.791, 8.791, 8.214], [4.942, 0.963, 15.293], [9.619, 6.216, 7.734], [8.195, 3.984, 6.691], [4.072, 5.953, 10.435], [8.882, 0.385, 5.119], [7.023, 5.058, 6.335], [8.802, 4.801, 10.793], [2.601, 3.229, 5.855], [2.734, 2.196, 12.345], [10.438, 3.03, 9.873], [2.325, 1.642, 5.955], [8.084, 4.574, 19.155], [7.65, 1.052, 5.965], [10.1, 1.724, 16.035], [9.894, 7.629, 8.47], [8.498, 4.22, 16.086], [5.708, 5.776, 6.923], [1.197, 8.036, 6.194], [10.335, 3.808, 12.92], [0.794, 8.129, 7.792], [0.125, 5.529, 6.64], [5.774, 7.971, 10.306], [8.999, 10.402, 8.22], [2.305, 1.253, 7.559], [2.164, 2.986, 19.337], [0.942, 1.291, 5.213], [7.701, 0.554, 7.517], [5.988, 5.991, 8.511], [3.509, 1.893, 8.465], [8.784, 8.394, 12.392], [6.745, 7.188, 14.308], [4.516, 5.105, 11.716], [0.524, 9.231, 5.342], [6.72, 5.714, 13.638], [5.481, 0.365, 13.832], [1.863, 2.542, 15.167], [8.339, 3.732, 8.288], [9.427, 5.01, 12.272], [3.242, 3.494, 8.475], [4.696, 9.592, 7.031], [5.389, 7.23, 6.261], [7.774, 2.646, 5.912], [4.857, 0.524, 6.33], [4.173, 8.086, 6.939], [7.943, 2.385, 10.543], [3.883, 7.493, 8.433], [3.593, 0.827, 5.346], [8.894, 3.492, 9.793], [6.508, 9.803, 17.424], [10.166, 7.811, 11.718], [1.544, 5.079, 7.3], [6.196, 0.616, 5.432], [9.447, 0.944, 12.235], [4.803, 3.573, 11.242], [10.111, 7.629, 10.098], [0.556, 6.672, 5.574], [9.283, 0.336, 9.74], [3.497, 5.113, 12.939], [10.387, 0.167, 5.699], [2.803, 8.039, 6.078], [2.924, 4.26, 7.07], [8.338, 0.864, 10.98], [10.269, 0.291, 7.31], [5.034, 2.802, 22.493], [8.391, 1.014, 23.013], [6.035, 4.484, 24.057], [7.254, 9.678, 21.246], [1.76, 6.23, 25.034], [4.428, 3.872, 16.662], [4.603, 9.586, 13.282], [1.466, 6.145, 21.405], [6.582, 6.1, 19.404], [2.748, 0.919, 19.222], [5.141, 7.591, 19.708], [8.348, 7.978, 23.106], [9.445, 0.982, 24.812], [6.572, 1.006, 19.582], [9.888, 10.038, 21.184], [6.033, 0.984, 24.064], [8.231, 2.732, 25.158], [3.09, 7.982, 24.995], [6.923, 6.236, 23.439], [6.599, 6.108, 17.314], [10.02, 5.976, 20.415], [1.76, 9.728, 25.037], [4.011, 7.968, 23.128], [6.924, 2.733, 23.439], [1.523, 2.982, 21.301], [8.229, 6.226, 25.154], [9.835, 2.663, 20.485], [1.587, 1.015, 20.998], [0.268, 4.155, 17.469], [2.89, 7.952, 21.264], [9.447, 4.482, 24.799], [0.414, 4.456, 22.026], [5.457, 2.483, 20.364], [3.086, 0.98, 24.985], [0.009, 2.724, 24.095], [7.415, 6.083, 21.315], [6.924, 9.734, 23.442], [8.384, 4.441, 23.074], [4.983, 6.248, 22.601], [8.229, 9.728, 25.165], [0.008, 6.23, 24.098], [0.007, 9.728, 24.107], [6.033, 7.984, 24.066], [0.72, 4.477, 25.872], [4.012, 4.546, 23.17], [4.054, 0.969, 23.145], [6.158, 9.368, 19.473], [3.47, 4.33, 18.398], [5.506, 1.022, 17.244], [6.888, 2.433, 17.218], [9.446, 7.982, 24.807], [8.946, 4.411, 21.09], [3.088, 4.484, 24.984], [2.036, 5.93, 19.435], [4.36, 2.172, 18.542], [2.506, 9.84, 23.127], [1.111, 10.462, 14.807], [2.984, 4.459, 21.401], [6.574, 4.308, 16.455], [4.962, 9.711, 22.636], [0.72, 0.982, 25.881], [8.583, 0.939, 20.713], [7.305, 2.779, 21.344], [5.945, 4.596, 14.562], [0.443, 7.793, 21.947], [1.759, 2.729, 25.032], [0.719, 7.976, 25.879], [10.026, 8.121, 18.947], [1.325, 9.506, 21.435], [2.549, 6.233, 23.214], [9.135, 8.951, 15.924], [2.542, 2.611, 23.137], [1.759, 0.773, 17.289], [8.97, 7.997, 20.907], [1.764, 9.594, 19.41], [1.961, 5.311, 15.456], [1.384, 7.505, 17.073], [6.996, 10.262, 14.062], [3.556, 6.228, 17.389], [5.187, 1.505, 12.67], [4.06, 1.169, 20.947], [6.518, 8.587, 12.145], [10.421, 9.662, 17.688], [8.237, 5.224, 13.36], [5.93, 5.839, 12.227], [10.393, 6.306, 12.307], [3.124, 7.897, 18.969], [9.173, 0.683, 18.78], [3.146, 7.692, 15.133], [7.108, 10.43, 11.269], [0.07, 6.133, 18.325], [2.514, 9.08, 13.737], [7.232, 8.091, 16.291], [0.809, 8.758, 12.407], [0.067, 3.997, 15.295], [5.142, 4.487, 19.512], [9.298, 9.956, 13.927], [4.289, 10.063, 18.614], [9.132, 2.77, 17.927], [0.668, 2.236, 11.65], [3.566, 3.817, 14.594], [7.508, 7.911, 19.052]]}, "structure_after_r2SCAN": {"cell_angstrom": [10.5, 10.5, 31.0], "elements": "O O Si O Si Si Si O O O O Si O O O O O O O Si O Si O Si O Si Si O O Si O Si O O O O O Si O O Si O Si Si O O Si O O O O Si Si O O O Si O Si O O O O O O O O Si O Si Si O O O O O Hf O O Hf Hf Hf O O Hf O O O O O Hf O O Hf Hf Hf Hf O O O O O Hf O Hf O O O Hf O O O O O O O Hf Hf Hf Hf Hf O Hf Hf O O O O O O Hf O O Hf O O O Hf O O Hf O O O O Sm O O O O O O O Sm Sm O O O Sm O O O Sm Sm Sm O Sm O Sm O Sm Sm Sm O", "tags": "101011100100100101101010100100100100001110111010000001001110011101100010112121111111211222211212121111211221211222221111112121111111211112211111111111111111111111111111111111", "positions_angstrom": [[3.584, 1.378, 10.016], [4.858, 1.587, 7.588], [4.99, 6.878, 9.439], [4.294, 5.002, 6.666], [2.036, 6.225, 15.873], [4.135, 2.07, 11.427], [0.64, 0.984, 15.694], [9.667, 4.363, 6.071], [8.791, 8.791, 8.214], [4.394, 0.868, 14.954], [9.619, 6.216, 7.734], [8.195, 3.984, 6.691], [4.176, 5.923, 10.479], [8.882, 0.385, 5.119], [7.023, 5.058, 6.335], [8.888, 4.812, 10.713], [2.601, 3.229, 5.855], [2.789, 2.25, 12.315], [10.455, 3.013, 9.663], [2.325, 1.642, 5.955], [7.045, 4.124, 18.802], [7.65, 1.052, 5.965], [9.543, 1.458, 15.583], [9.894, 7.629, 8.47], [8.433, 4.282, 16.414], [5.708, 5.776, 6.923], [1.197, 8.036, 6.194], [10.542, 3.651, 12.56], [0.794, 8.129, 7.792], [0.125, 5.529, 6.64], [5.762, 7.99, 10.216], [8.999, 10.402, 8.22], [2.305, 1.253, 7.559], [1.207, 2.534, 19.298], [0.942, 1.291, 5.213], [7.701, 0.554, 7.517], [5.988, 5.991, 8.511], [3.509, 1.893, 8.465], [8.841, 8.283, 12.391], [6.676, 6.888, 14.109], [4.74, 4.94, 11.623], [0.524, 9.231, 5.342], [6.904, 5.399, 13.521], [5.186, 0.219, 13.675], [1.487, 2.165, 15.047], [8.339, 3.732, 8.288], [9.64, 4.922, 12.127], [3.242, 3.494, 8.475], [4.696, 9.592, 7.031], [5.389, 7.23, 6.261], [7.774, 2.646, 5.912], [4.857, 0.524, 6.33], [4.173, 8.086, 6.939], [7.974, 2.384, 10.534], [3.883, 7.493, 8.433], [3.593, 0.827, 5.346], [8.917, 3.482, 9.751], [5.462, 9.656, 17.019], [10.214, 7.774, 11.664], [1.544, 5.079, 7.3], [6.196, 0.616, 5.432], [9.495, 0.949, 12.206], [4.886, 3.44, 11.005], [10.082, 7.561, 10.067], [0.556, 6.672, 5.574], [9.322, 0.357, 9.738], [3.819, 4.945, 12.904], [10.387, 0.167, 5.699], [2.803, 8.039, 6.078], [2.924, 4.26, 7.07], [8.364, 0.869, 10.998], [10.269, 0.291, 7.31], [4.049, 2.456, 22.219], [7.413, 0.627, 22.721], [5.038, 4.102, 23.766], [6.243, 9.418, 20.892], [0.763, 5.848, 24.743], [4.352, 3.232, 16.455], [4.434, 9.39, 13.074], [0.471, 5.718, 21.064], [5.526, 5.702, 19.073], [1.941, 0.532, 19.12], [4.292, 7.272, 19.42], [7.334, 7.614, 22.806], [8.448, 0.599, 24.521], [5.637, 0.815, 19.143], [8.931, 9.695, 20.872], [5.037, 0.601, 23.774], [7.234, 2.349, 24.868], [2.093, 7.6, 24.705], [5.926, 5.854, 23.148], [5.738, 5.84, 17.065], [9.077, 5.476, 19.943], [0.764, 9.345, 24.747], [3.005, 7.581, 22.841], [5.927, 2.35, 23.149], [0.472, 2.557, 21.168], [7.232, 5.844, 24.864], [8.895, 2.253, 20.231], [0.753, 0.588, 20.952], [0.578, 3.678, 17.188], [1.89, 7.52, 20.974], [8.45, 4.1, 24.508], [-0.654, 4.115, 21.771], [4.525, 2.244, 20.096], [2.089, 0.598, 24.694], [-0.988, 2.342, 23.805], [6.463, 5.699, 20.966], [5.927, 9.352, 23.152], [7.384, 4.08, 22.779], [4.002, 5.865, 22.302], [7.232, 9.346, 24.874], [-0.989, 5.847, 23.808], [-0.989, 9.345, 23.816], [5.036, 7.601, 23.775], [-0.276, 4.095, 25.581], [3.021, 4.182, 22.895], [3.068, 0.576, 22.847], [5.212, 9.125, 19.052], [2.289, 3.87, 18.154], [4.953, 1.159, 16.978], [6.704, 2.035, 16.795], [8.449, 7.6, 24.517], [7.92, 4.045, 20.76], [2.091, 4.101, 24.693], [1.157, 5.423, 19.123], [3.403, 1.87, 18.268], [1.534, 9.38, 22.871], [0.736, 10.081, 14.87], [1.904, 4.078, 21.194], [6.309, 4.018, 16.394], [3.972, 9.319, 22.373], [-0.277, 0.6, 25.59], [7.568, 0.567, 20.44], [6.354, 2.404, 21.085], [6.207, 4.243, 14.415], [-0.556, 7.356, 21.671], [0.762, 2.347, 24.741], [-0.278, 7.594, 25.588], [9.483, 7.618, 18.736], [0.348, 9.085, 21.179], [1.54, 5.861, 22.926], [8.599, 8.625, 15.776], [1.591, 2.255, 22.909], [0.866, 0.668, 17.264], [7.986, 7.594, 20.531], [0.878, 9.283, 19.226], [1.65, 4.981, 14.923], [0.76, 6.946, 16.63], [6.648, 10.156, 14.089], [2.872, 5.595, 17.165], [5.148, 1.348, 12.48], [3.262, 0.785, 20.696], [6.523, 8.398, 12.091], [9.732, 9.326, 17.522], [8.506, 4.994, 13.355], [6.246, 5.463, 12.026], [10.518, 6.269, 12.24], [2.208, 7.484, 18.666], [8.234, 0.255, 18.491], [2.946, 7.374, 15.177], [7.204, 10.375, 11.349], [-0.846, 5.657, 17.754], [2.362, 8.875, 13.748], [6.584, 7.886, 16.122], [0.902, 8.758, 12.136], [-0.322, 3.746, 14.895], [4.185, 4.162, 19.401], [8.938, 9.976, 13.94], [3.317, 9.628, 18.467], [8.826, 2.309, 17.757], [0.79, 1.897, 11.249], [3.358, 3.385, 14.345], [6.615, 7.724, 18.593]]}, "notes_on_the_results": {"known_limit": "Where our DFT code holds a lanthanide's 4f shell in the core, it uses pslibrary's PAW files with an added f projector. That projector was set by agreement with VASP, so a repeat in VASP isn't wholly independent. "}, "run_times": ["melt and quench of 2 cells with the learned potential PET-MAD, 64 runs (174 atoms): 2,109 to 6,602 s each on 4 vCPUs (AMD EPYC, Intel Xeon).", "r²SCAN relaxation in our DFT code, 126 runs (174 atoms): 210 to 1,578 s each on 16 vCPUs (AMD EPYC, Intel Xeon).", "HSE06 single point in our DFT code, 4 runs (174 atoms): 785 to 1,140 s each on 16 vCPUs (AMD EPYC, Intel Xeon)."]}